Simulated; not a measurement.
{"material": "P-3m1 Sb₂Te(0001) on Fm-3m Cu(111)", "family": "joints between two conductors", "design": {"substrate": "Cu", "film": "Sb2Te", "fit": 1}, "method": "One abrupt interface between two stoichiometric slabs in vacuum, at 0 K, with the film strained to the substrate. Each crystal was relaxed beforehand in r²SCAN+rVV10 in VASP. The learned potential PET-MAD ranked its faces and endings, and with D3 chose the arrangement, and but for a ferromagnet set the film's thinning and inner displacements and each slab's far face, which DFT holds as they are. r²SCAN+rVV10 in our DFT code (PAW, 480 eV, dipole correction) relaxed up to 6 Å on each side of the interface, and the same atoms of each slab alone, for up to three pairs of endings. The values are those of the pair with the highest work of separation less what its two cuts cost in the potential.", "check_against_measurements": {"summary": "The works were compared with published values for 30 pairs. The 6 pairs of solid elements, whose values rest on estimated surface energies, were 0.27 J/m² off (root mean square), but the 24 of a metal on a carbide, nitride or boride, mostly measured as liquid drops and then raised by 28% (the median by which the solid metals' calculated surface energies exceed their liquids' measured surface tensions), were 1.3 J/m² too high on average, and their differences hardly beat predicting none (1.15 against 1.26 J/m²). The work functions of 41 faces, nearly all of elements, were 0.31 eV off, and 0.11 eV too low on average. Works between other compounds, and the distance, are unchecked. About a fifth of the library was added after this comparison: most of its magnets, ordered alloys and semimetals, every crystal of over 24 atoms, and those with Pr, Nd or a noble gas.", "properties": {"work of separation": {"bar": "missed, with an error in a change of 1.18 J/m², against a bar of 0.45 and 1.44 for predicting no change", "least_change_taken_as_resolved": "1.45 J/m²"}, "contact potential": {"bar": "missed, with an error in a change of 0.41 eV, against a bar of 0.30 and 0.82 for predicting no change", "least_change_taken_as_resolved": "0.45 eV"}}}, "warnings": ["Nothing tests whether the two crystals would react, or whether this interface could be grown. Other faces, endings or oxygen contents can give very different values."], "caution": "Some of these results are doubtful; see the notes after them.", "substrate": {"formula": "Cu", "space_group": "Fm-3m", "lattice_lengths_A": [3.569, 3.569, 3.569], "face": "(111)", "cells_in_the_ending": 1, "outer_planes_before_relaxing": "Cu, Cu at 2.1 Å", "bare_work_function_eV": 4.95}, "film": {"formula": "Sb2Te", "space_group": "P-3m1", "lattice_lengths_A": [4.316, 4.316, 17.768], "face": "(0001)", "cells_in_the_ending": 1, "outer_planes_before_relaxing": "Sb, Sb at 1.5 Å", "bare_work_function_eV": 4.43}, "fit": "1 cell of Sb₂Te(0001) on 3 of Cu(111), with [2-1-10] along [1-21], in 16.6 Å² and 27 atoms; the film is strained by +1.3% and +1.3% in the plane and −1.8% along its normal", "values": {"work_of_separation_J_per_m2": 1.39, "shortest_distance_across_A": 2.67, "contact_potential_eV": -0.51}, "standard_errors": {}, "definitions": {"work_of_separation_J_per_m2": "The energy to part the interface into two relaxed slabs, with the film still strained.", "shortest_distance_across_A": "The shortest distance between an atom of the substrate and one of the film.", "contact_potential_eV": "The film's work function less the substrate's, on the bare faces that join."}, "search": ["the learned potential PET-MAD, with D3's dispersion, relaxed 32 placings of 2 pairs of endings, and has a work of separation of 1.59 J/m² for this one", "Sb₂Te ends, before relaxing and in one cell of its face, in Sb, Sb at 1.5 Å"], "other_endings": ["in the same DFT with Sb₂Te ending in Te, Sb at 1.7 Å, which ranks 0.23 J/m² behind: contact potential −0.38 eV and work of separation 1.17 J/m²"], "bonding": "shortest distance across 2.67 Å (Sb–Cu, the film's atom first); contacts within 1.17 times their covalent radii and 0.7 Å of both atoms' shortest: Sb–Cu 18.1 per nm² at 2.67–2.69 Å", "structure": {"cell_A": [[0.0, 4.372, 0.0], [-3.786, -2.186, 0.0], [0.0, 0.0, 40.32]], "symbols": "Cu Cu Cu Cu Cu Cu Cu Cu Cu Cu Cu Cu Cu Cu Cu Cu Cu Cu Te Sb Te Sb Te Sb Sb Sb Sb", "substrate_atoms": 18, "positions_from_the_learned_potential_A": [[-1.26, 0.72, 6.57], [-2.52, 1.45, 8.6], [-2.52, 0.0, 10.63], [-1.25, 0.73, 12.67], [-2.51, 1.46, 14.72], [-2.51, 0.0, 16.74], [-2.52, 2.91, 6.57], [-0.0, 1.45, 8.6], [-3.78, 2.19, 10.63], [-2.52, 2.91, 12.67], [-3.77, -0.73, 14.71], [-3.77, 2.19, 16.74], [-3.79, 0.72, 6.57], [-1.26, 3.64, 8.6], [-1.26, 2.19, 10.63], [-3.77, 0.73, 12.67], [-1.25, 3.65, 14.68], [-1.24, 2.19, 16.73], [-3.76, -0.72, 33.75], [-2.5, 1.46, 32.09], [-1.24, 3.65, 30.16], [-3.76, -0.72, 28.26], [-2.5, 1.46, 26.6], [-1.24, 3.65, 24.11], [-3.76, -0.73, 22.6], [-2.5, 1.46, 20.55], [-1.24, 3.64, 18.99]], "relaxed_positions_A": [[-1.26, 0.72, 6.57], [-2.52, 1.45, 8.6], [-2.52, 0.0, 10.63], [-1.25, 0.74, 12.68], [-2.51, 1.46, 14.74], [-2.53, 0.01, 16.77], [-2.52, 2.91, 6.57], [-0.0, 1.45, 8.6], [-3.78, 2.19, 10.63], [-2.52, 2.91, 12.68], [-3.78, -0.72, 14.74], [-3.77, 2.2, 16.77], [-3.79, 0.72, 6.57], [-1.26, 3.64, 8.6], [-1.26, 2.19, 10.63], [-3.77, 0.73, 12.68], [-1.25, 3.65, 14.7], [-1.25, 2.18, 16.77], [-3.77, -0.75, 33.88], [-2.5, 1.44, 32.22], [-1.25, 3.62, 30.29], [-3.77, -0.75, 28.39], [-2.51, 1.44, 26.73], [-1.24, 3.62, 24.24], [-3.76, -0.73, 22.71], [-2.51, 1.44, 20.57], [-1.23, 3.65, 19.01]], "largest_force_eV_per_A": 0.013}, "notes_on_the_results": {"known_limit": "Where a line on other endings gives only their values, their warnings weren't printed. Such an ending may have a field, charge in its bands, next to no gap or rearranged atoms, as about half of those in a test of junctions did. "}, "run_times": ["structure search with the learned potential PET-MAD and D3 (27 atoms): 73 s on 16 vCPUs (AMD EPYC).", "r²SCAN+rVV10 relaxation of a slab in our DFT code, 5 runs (9 to 27 atoms): 17 to 46 s each on 16 vCPUs (AMD EPYC, Intel Xeon).", "r²SCAN+rVV10 single point of a slab in our DFT code, 5 runs (9 to 27 atoms): 7 to 54 s each on 16 vCPUs (AMD EPYC, Intel Xeon)."]}